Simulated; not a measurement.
{"formula": "CrIr3", "space_group": "Pmmn", "property": "magnetic ground state among collinear orders", "method": {"name": "r²SCAN", "program": "dft", "known_error": "On metals of V to Ni other than oxides and halides in our tests, it told rightly whether a magnet has a net moment or is an antiferromagnet in 82 of 96, made strong magnets' net moments 14% too large on average, and gave moments to 13 of 22 that have no magnetic order. Its competing phases and elements may have used any of our builds. Put on one zero, their energies agreed within 0.13 meV per atom in nine of ten, but about one magnetic run in fifty ended in another state."}, "notes": ["The moments are spins alone, and a site's is that within a sphere whose radius is about 0.4 of its atom's shortest bond.", "A label such as Ir1 counts that element's sites, in the structure's order.", "The values with spin–orbit coupling rest on a further run, with no atom moved and the spins started along c. All the others leave it out.", "r²SCAN puts the magnetic metals Cr, Fe and Co too low in energy beside many of their compounds, so one that has been made can seem unstable, most of all where that element is among its competing phases.", "Plain r²SCAN's moments in the antiferromagnetic metals that we tested were about right where the measured ones are large, but 1 to 2 μB too high where those are about 2 μB or less. Plain r²SCAN also gives moments, small or large, to many metals that have no magnetic order."], "caution": "Some of these results are doubtful; see the notes after them.", "values": {"magnetic_order": "antiferromagnetic", "kind_of_order_is_decided_in_this_method": true, "net_moment_μB_per_formula_unit": 0.0, "site_moments_μB": {"Cr": [2.16, -2.16], "Ir1": [0.25, -0.25], "Ir2": [0.16, -0.16]}, "with_spin_orbit": {"sizes_of_spin_moments_μB": {"Cr": 2.19, "Ir": 0.2}}, "without_it_on_the_same_k_points": {"sizes_of_spin_moments_μB": {"Cr": 2.18, "Ir": 0.2}}, "list_of_orders": [{"order": "the ground state's order (spins opposed in none of the Cr–Cr pairs at 3.79 Å, none at 4.30 Å and all at 4.66 Å)", "energy_meV_per_magnetic_atom": -74}, {"order": "spins opposed in half of the Cr–Cr pairs at 3.79 Å, none at 4.30 Å and half at 4.66 Å", "energy_meV_per_magnetic_atom": -10.4}, {"order": "spins opposed in half of the Cr–Cr pairs at 3.79 Å, all at 4.30 Å and half at 4.66 Å", "energy_meV_per_magnetic_atom": -7.3}, {"order": "parallel spins (1.7 μB on Cr)", "energy_meV_per_magnetic_atom": 0}, {"order": "spins opposed in all of the Cr–Cr pairs at 3.79 Å, none at 4.30 Å and none at 4.66 Å", "energy_meV_per_magnetic_atom": 0.7}]}, "structure": {"origin_choice": 2, "cell": {"a": 4.32, "b": 5.419, "c": 4.696}, "sites": [["Cr", "2a", 0.25, 0.25, 0.1665], ["Ir", "2b", 0.25, 0.75, 0.164], ["Ir", "4e", 0.25, 0.0012, 0.6687]], "relaxed_in": "r²SCAN", "starting_structure": "a calculated one from the Alexandria database"}, "ground_state": {"method": "r²SCAN", "program": "dft", "energy_above_hull_meV_per_atom": 66}, "notes_on_the_results": {"notes": ["By their coarse meshes of k-points, the list's energies can be several meV off.", "The crystal lies 66 meV per atom above another structure of this formula, one from the Materials Project in space group Pm-3m.", "Spins are parallel out to 4.32 Å, and opposed in all of the Cr–Cr pairs at 4.67 Å and in all at 4.70 Å. The spins form (001) layers 1.6 to 3.1 Å apart, two up and two down.", "This is the lowest state found from 16 collinear starts. The list's distances and energies, per Cr, are from rougher runs with fewer k-points, on the structure relaxed from parallel spins. With the two compared states relaxed and with the full k-points, this state lies 75 meV per Cr below parallel spins. The list leaves out further states, from +0.7 up."]}}